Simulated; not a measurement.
{"formula": "PdRuF6", "space_group": "R-3", "property": "infrared spectrum", "method": {"name": "r²SCAN, from the harmonic vibrations at Γ and the Born charges, with those charges from Berry phases, and with the electronic permittivity in HSE06", "program": "dft", "known_error": "In our tests of r²SCAN on 200 measured infrared and Raman lines of 41 crystals, half of the frequencies were within 1.6% and nine in ten within 7%, soft ones worst, but no intensity was compared with a measurement; none of those tests was on a magnet."}, "notes": ["In our tests HSE06's electronic permittivity was 5% below the measured one in MnO, and 7 to 25% below PBEsol+U's in four oxides.", "By symmetry, the optical modes are 3Ag + 3Eg, seen in Raman spectra alone; and 4Au + 4Eu, seen in infrared spectra alone.", "Only a few kinds of bond are examined in naming a mode's motion, so it may also stretch others.", "The magnetic order has less symmetry than the atoms, and the modes are averaged over its domains, so any splitting that it causes is left out.", "The lines are at their harmonic, transverse frequencies. Stability away from Γ wasn't calculated. Intensities are areas, averaged over directions and for a mole of the formula as it's written. A relative one has the largest as 100, and is null where symmetry forbids the line. Brackets give the direction of the field that is absorbed. Only the main shares of the kinetic energy are given.", "The remaining notes are on the crystal's structure and ground state.", "r²SCAN can choose the wrong magnetic order, or give one to a crystal that really has none."], "caution": "The crystal's structure or ground state is in some doubt; see the notes after the results.", "structure": {"cell": {"a": 5.048, "c": 14.259}, "sites": [["Pd", "3a", 0, 0, 0], ["Ru", "3b", 0, 0, 0.5], ["F", "18f", -0.0066, 0.3052, 0.579]], "relaxed_in": "r²SCAN", "starting_structure": "a calculated one, made by putting other elements into a structure from the Materials Project or the Crystallography Open Database and relaxing it with the learned potential PET-OMat"}, "values": {"infrared_active_lines": 8, "strongest_line_cm-1": 545, "its_intensity_km_per_mol": 1498, "total_intensity_km_per_mol": 2690, "highest_polar_longitudinal_frequency_cm-1": 663, "lines": [{"frequency_cm-1": 132, "symmetry": "Eg", "relative_intensity": null, "raman_active": true, "kinetic_energy": "F 100%", "motion": "turns RuF₆ groups"}, {"frequency_cm-1": 168, "symmetry": "Eu (⊥ c)", "relative_intensity": 5, "raman_active": false, "kinetic_energy": "F 51%, Pd 41%"}, {"frequency_cm-1": 170, "symmetry": "Au (∥ c)", "relative_intensity": 5, "raman_active": false, "kinetic_energy": "Pd 53%, F 41%"}, {"frequency_cm-1": 206, "symmetry": "Eu (⊥ c)", "relative_intensity": 0, "raman_active": false, "kinetic_energy": "F 61%, Ru 23%, Pd 17%", "motion": "bends RuF₆ groups"}, {"frequency_cm-1": 213, "symmetry": "Ag", "relative_intensity": null, "raman_active": true, "kinetic_energy": "F 100%", "motion": "turns RuF₆ groups"}, {"frequency_cm-1": 255, "symmetry": "Au (∥ c)", "relative_intensity": 0, "raman_active": false, "kinetic_energy": "F 66%, Ru 32%", "motion": "bends RuF₆ groups"}, {"frequency_cm-1": 259, "symmetry": "Ag", "relative_intensity": null, "raman_active": true, "kinetic_energy": "F 100%", "motion": "bends RuF₆ groups"}, {"frequency_cm-1": 280, "symmetry": "Eg", "relative_intensity": null, "raman_active": true, "kinetic_energy": "F 100%", "motion": "bends RuF₆ groups"}, {"frequency_cm-1": 336, "symmetry": "Au (∥ c)", "relative_intensity": 3, "raman_active": false, "kinetic_energy": "F 86%", "motion": "bends RuF₆ groups"}, {"frequency_cm-1": 357, "symmetry": "Eu (⊥ c)", "relative_intensity": 6, "raman_active": false, "kinetic_energy": "F 79%", "motion": "bends RuF₆ groups"}, {"frequency_cm-1": 480, "symmetry": "Eg", "relative_intensity": null, "raman_active": true, "kinetic_energy": "F 100%", "motion": "stretches Ru–F antisymmetrically"}, {"frequency_cm-1": 545, "symmetry": "Eu (⊥ c)", "relative_intensity": 100, "raman_active": false, "kinetic_energy": "F 74%, Ru 26%", "motion": "stretches Ru–F antisymmetrically"}, {"frequency_cm-1": 557, "symmetry": "Au (∥ c)", "relative_intensity": 59, "raman_active": false, "kinetic_energy": "F 72%, Ru 28%", "motion": "stretches Ru–F antisymmetrically"}, {"frequency_cm-1": 567, "symmetry": "Ag", "relative_intensity": null, "raman_active": true, "kinetic_energy": "F 100%", "motion": "stretches Ru–F symmetrically"}]}, "ground_state": {"method": "r²SCAN", "program": "dft", "energy_above_hull_meV_per_atom": 0, "magnetic_order": "antiferromagnetic", "kind_of_order_is_decided_in_this_method": false}, "notes_on_the_results": {"notes": ["The Born charges, as means over directions and each element's atoms, are 2.68 for Pd, 4.00 for Ru and −1.11 for F. A line's dipole needn't follow from the mean Born charges, since their principal values run from −2.46 to −0.40 for F.", "The remaining notes are on the crystal's structure and ground state.", "The magnetic order is undecided, since the states that were compared may fill their orbitals differently.", "In its magnetic order, a distortion strains the crystal by up to 0.4% and shifts atoms by up to 0.02 Å, which is averaged out in the structure that is given.", "Without a U, the gap in r²SCAN of a compound with moments on an open d shell can be several times too narrow.", "The ground state leaves out spin–orbit coupling, which is strong on Ru, and can change or remove the moments, and with them the order and any gap."]}, "run_times": {"this_property": ["r²SCAN finite-difference Γ-point phonons with their ground state (16 atoms, 192 k-points, spin-polarised): 10 min on 16 vCPUs (AMD EPYC).", "r²SCAN single point with Berry-phase polarisation, 25 runs (16 atoms, 280 k-points, spin-polarised): 20 to 81 s each on 16 vCPUs (AMD EPYC), summing to 24 min.", "HSE06 single point (16 atoms, 36 k-points, spin-polarised): 39 s on 16 vCPUs (AMD EPYC).", "HSE06 DFPT permittivity and Born charges with their ground state (16 atoms, 36 k-points, further k-points of its own for the field's response, spin-polarised): 8.4 min on 32 vCPUs (AMD EPYC).", "Together these used 14 vCPU-hours."]}}